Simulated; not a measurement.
{"formula": "HgCdSe2", "space_group": "P-4m2", "property": "refractive index and optical absorption", "method": {"name": "r²SCAN+rVV10 by independent particles, moved to HSE06's gap, without excitons, local fields, phonons or spin–orbit coupling", "program": "dft"}, "notes": ["The remaining notes are on the crystal's structure and ground state.", "With spin–orbit coupling a gap in r²SCAN+rVV10 is usually too narrow, so it needn't be nearer the real one than the gap without."], "caution": "Some of these results are doubtful; see the notes after them.", "structure": {"cell": {"a": 4.336, "c": 6.105}, "sites": [["Hg", "1a", 0, 0, 0], ["Cd", "1c", 0.5, 0.5, 0.5], ["Se", "2g", 0, 0.5, 0.2529]], "relaxed_in": "r²SCAN+rVV10", "starting_structure": "a calculated one from the Materials Project"}, "values": {"refractive_index_at_589_nm": null, "onset_of_direct_absorption_at_1_per_μm_eV": null}, "ground_state": {"method": "r²SCAN+rVV10", "program": "dft", "energy_above_hull_meV_per_atom": 17, "magnetic_order": "none"}, "notes_on_the_results": {"notes": ["The unshifted direct gap is under 0.15 eV. The dipoles grow as one over that gap, and a shift doesn't shrink them, so the absorption near the edge can be far too high. So none of the figures in these notes is given as a value.", "Optical spectrum by independent particles, in the DFT code with r²SCAN+rVV10, without excitons, local fields, phonons or spin–orbit coupling. Every transition is moved up by 0.50 eV, which makes the least direct gap 0.64 eV, as in HSE06. That is also its band gap.", "The transition across r²SCAN+rVV10's least direct gap, at Γ, is allowed: its Kane energy 2|p|²/m is 9.32 eV, as a mean over polarisations (9.4 across c and 9.2 along c). That is summed over the 3 transitions within about 0.03 eV of the lowest.", "Averaged over polarisations, absorption reaches 1 per μm (10⁴ cm⁻¹) at 0.67 eV, which is 0.02 eV above the band gap of 0.64 eV, and 10 per μm at 2.10 eV. At 589 nm (2.10 eV) it is 10 per μm.", "The polarisations' onsets lie close together: their spread, from where one reaches 1 per μm to where all do, is 0.02 eV.", "Up to 8 eV, the mean ε₂ has peaks of 8.2 at 3.2 eV, 9.5 at 6.0 eV and 8.0 at 7.5 eV.", "With the ions held, the mean permittivity is 8.67 in the static limit, for a long-wave index of 2.95 and a birefringence of 0.023. At 589 nm the mean refractive index is 2.89 (2.90 across c and 2.88 along c), with a birefringence of 0.014. That photon's energy lies above the direct gap, so the index there is the real part of a complex one, and can change fast with the wavelength. The mean index rises by 0.1178 from 656 to 486 nm, for an Abbe number of 16.1, which doesn't count, since the crystal absorbs at or near those wavelengths.", "Sunlight (AM1.5G) offers 61.1 mA/cm² above the band gap of 0.64 eV, of which a film 500 nm thick on a mirror, with no reflection at its front, absorbs 60.1. With only the radiative loss of a perfect absorber with that gap, the film's efficiency would be 20.4%.", "The shift exceeds the gap that it corrects, so the strength of the absorption near the edge is uncertain.", "The remaining notes are on the crystal's structure and ground state.", "In r²SCAN+rVV10, a gap as narrow as this crystal's is often half the real one, or less."], "on_the_method": {"known_error": "Our tests don't cover a spectrum that fails its checks."}}, "run_times": {"this_property": ["HSE06 single point (4 atoms, 180 k-points): 15 s on 16 vCPUs (AMD EPYC).", "HSE06 single point with band energies (4 atoms, 180 k-points, bands at 5 k-points): 34 s on 16 vCPUs (AMD EPYC).", "r²SCAN+rVV10 single point with independent-particle optics, 2 runs (4 atoms, 256 k-points): 13 s (1 k-point for the optics, 6 empty bands) and 3.0 min (22 empty bands) on 4 vCPUs (AMD EPYC).", "Together these used 26 vCPU-minutes."]}}